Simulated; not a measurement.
{"material": "β-AlGaO₃/β-Ga₂O₃ on β-Al₁.₅In₀.₂₅Ga₀.₂₅O₃(010)", "family": "junctions of β-Ga₂O₃'s alloys", "design": {"substrate": "beta-Al1.5In0.25Ga0.25O3", "face": "010", "first": "beta-AlGaO3", "second": "beta-Ga2O3"}, "junction": "β-AlGaO₃/β-Ga₂O₃ on β-Al₁.₅In₀.₂₅Ga₀.₂₅O₃(010)", "structure": "β-gallia", "substrate": "β-Al₁.₅In₀.₂₅Ga₀.₂₅O₃", "face": "(010)", "method": {"program": "dft", "version": "0.2.0 for most permittivities and relaxations of superlattices", "settings": "PAW at 520 eV. Each layer is relaxed in r²SCAN as a strained bulk crystal. Its band edges are those of a dielectric-dependent hybrid, which is PBE0 with its share of exact exchange set once to the inverse of the layer's electronic permittivity in r²SCAN. r²SCAN adds the shifts from a finer k-mesh and from spin–orbit coupling. The potentials at the atoms of an r²SCAN superlattice line up the two layers, whose middles are held while the interfaces relax, and the barriers are the mean of its two interfaces'."}, "check_against_measurements": {"summary": "The barrier for electrons was compared with 10 measured junctions of β-(Al,Ga)₂O₃ on β-Ga₂O₃ (Bhuiyan et al., 2020, 2021 and 2023; Wakabayashi et al., 2018), each a valence offset from photoemission plus measured gaps, with up to 52% Al, which was rounded to eighths. Its mean error was 0.07 eV in a value and 0.12 eV in a change between two junctions, but nine of the ten come from one laboratory and are uncertain by 0.15 to 0.2 eV, and four are on (100), which isn't offered here since its calculated value depends by up to 0.2 eV on where the alloy's cell is cut. The barrier for holes, on which the type of alignment rests, failed its check, and the face's effect, alloys with In or more Al, other substrates and the gaps are unchecked.", "properties": {"barrier for electrons": {"bar": "met", "least_change_taken_as_resolved": "0.2 eV"}}, "failed": {"barrier for holes": "an error in a change of 0.133 eV, against a bar of 0.06 and 0.125 for predicting no change"}}, "warnings": "An alloy is one small ordered cell, the interfaces are undoped, and the atoms don't vibrate. Whether a layer could be grown, or would relax its strain, separate or take another structure, is untested.", "definitions": "The barrier for electrons is the second layer's conduction edge less the first's, and that for holes is the first's valence edge less the second's. Of the four methods, the last is the result, and the only one that the check against measurements speaks of. The substrate only sets the lattice in the plane. Strain is positive under tension, against a lattice that in an alloy is interpolated linearly between calculated ones.", "barriers_from_the_first_layer_into_the_second_eV": {"r²SCAN": {"electrons": -1.042, "holes": 0.256}, "HSE06": {"electrons": -1.0, "holes": 0.213}, "dielectric-dependent hybrid": {"electrons": -1.132, "holes": -0.011}, "that hybrid with spin–orbit coupling": {"electrons": -1.132, "holes": -0.011}}, "calculated_alignment": "between straddling and staggered, as one barrier is under 0.1 eV", "layers": [{"material": "β-AlGaO₃", "is_an_ordered_model_of_an_alloy": true, "strains_along_the_cell_vectors_in_the_plane_percent": [0.09, 0.58], "principal_strains_in_the_plane_percent": [-0.03, 0.89], "strain_along_the_growth_percent": -1.01, "mean_bonds_A": {"Al–O": 1.93, "Ga–O in tetrahedra": 1.843}, "electronic_permittivity_r2scan": 3.34, "share_of_exact_exchange": 0.299, "orbitals_of_the_edges_r2scan": {"valence": {"O 2p": 0.981, "Ga 4p": 0.007}, "conduction": {"O 2s": 0.308, "O 2p": 0.06, "Al 3s": 0.196, "Ga 4s": 0.426, "Ga 4p": 0.009}}, "gap_eV": {"r²SCAN": 3.937, "HSE06": 5.089, "dielectric-dependent hybrid": 6.338, "that hybrid with spin–orbit coupling": 6.339}, "structure_before_relaxing_A": {"symbols": ["O", "O", "O", "O", "O", "O", "O", "O", "O", "O", "O", "O", "Al", "Al", "Al", "Al", "Ga", "Ga", "Ga", "Ga"], "cell": [[5.719, 0.0, 0.0], [-2.825538, 11.7665, 0.0], [0.0, 0.0, 2.966434]], "positions": [[0.162876, 1.941473, 0.0], [2.730979, 2.035605, 0.0], [0.068316, 5.836184, 0.0], [2.825146, 5.930316, 0.0], [0.162483, 9.730896, 0.0], [2.730585, 9.825028, 0.0], [4.237915, 0.047066, 1.483217], [1.575252, 3.847646, 1.483217], [4.143355, 3.941778, 1.483217], [-1.249893, 7.824723, 1.483217], [1.31821, 7.918855, 1.483217], [-1.344453, 11.719434, 1.483217], [2.962551, 4.00061, 0.0], [-0.069089, 7.76589, 0.0], [1.34368, 1.88264, 1.483217], [1.549782, 9.88386, 1.483217], [4.292307, 1.058985, 0.0], [-1.398845, 10.707515, 0.0], [0.013924, 4.824265, 1.483217], [2.879537, 6.942235, 1.483217]]}, "structure_after_relaxing_A": {"symbols": ["O", "O", "O", "O", "O", "O", "O", "O", "O", "O", "O", "O", "Al", "Al", "Al", "Al", "Ga", "Ga", "Ga", "Ga"], "cell": [[5.719, 0.0, 0.0], [-2.825538, 11.7665, 0.0], [0.0, 0.0, 2.943851]], "positions": [[0.201517, 1.933458, 0.0], [2.720765, 2.064143, 0.0], [0.066656, 5.906471, 0.0], [2.826806, 5.86003, 0.0], [0.172696, 9.702357, 0.0], [2.691944, 9.833043, 0.0], [4.239575, -0.02322, 1.471926], [1.585465, 3.819107, 1.471926], [4.104714, 3.949792, 1.471926], [-1.211252, 7.816708, 1.471926], [1.307996, 7.947394, 1.471926], [-1.346113, 11.789721, 1.471926], [2.934928, 3.997134, 0.0], [-0.041466, 7.769367, -0.0], [1.371303, 1.886116, 1.471926], [1.522159, 9.880384, 1.471926], [4.305431, 1.064987, 0.0], [-1.411969, 10.701513, -0.0], [0.0008, 4.818263, 1.471926], [2.892661, 6.948238, 1.471926]]}}, {"material": "β-Ga₂O₃", "is_an_ordered_model_of_an_alloy": false, "strains_along_the_cell_vectors_in_the_plane_percent": [-1.55, -1.25], "principal_strains_in_the_plane_percent": [-1.65, -1.02], "strain_along_the_growth_percent": 0.8, "mean_bonds_A": {"Ga–O": 1.988, "Ga–O in tetrahedra": 1.835}, "electronic_permittivity_r2scan": 3.75, "share_of_exact_exchange": 0.267, "orbitals_of_the_edges_r2scan": {"valence": {"O 2p": 0.985, "Ga 3d": 0.013}, "conduction": {"O 2s": 0.324, "O 2p": 0.012, "Ga 4s": 0.658, "Ga 4p": 0.006}}, "gap_eV": {"r²SCAN": 3.151, "HSE06": 4.302, "dielectric-dependent hybrid": 5.195, "that hybrid with spin–orbit coupling": 5.195}, "structure_before_relaxing_A": {"symbols": ["O", "O", "O", "O", "O", "O", "O", "O", "O", "O", "O", "O", "Ga", "Ga", "Ga", "Ga", "Ga", "Ga", "Ga", "Ga"], "cell": [[5.719, 0.0, 0.0], [-2.825538, 11.7665, 0.0], [0.0, 0.0, 3.063603]], "positions": [[0.162876, 1.941473, 0.0], [2.730979, 2.035605, 0.0], [0.068316, 5.836184, 0.0], [2.825146, 5.930316, 0.0], [0.162483, 9.730896, 0.0], [2.730585, 9.825028, 0.0], [4.237915, 0.047066, 1.531801], [1.575252, 3.847646, 1.531801], [4.143355, 3.941778, 1.531801], [-1.249893, 7.824723, 1.531801], [1.31821, 7.918855, 1.531801], [-1.344453, 11.719434, 1.531801], [2.962551, 4.00061, 0.0], [-0.069089, 7.76589, 0.0], [1.34368, 1.88264, 1.531801], [1.549782, 9.88386, 1.531801], [4.292307, 1.058985, 0.0], [-1.398845, 10.707515, 0.0], [0.013924, 4.824265, 1.531801], [2.879537, 6.942235, 1.531801]]}, "structure_after_relaxing_A": {"symbols": ["O", "O", "O", "O", "O", "O", "O", "O", "O", "O", "O", "O", "Ga", "Ga", "Ga", "Ga", "Ga", "Ga", "Ga", "Ga"], "cell": [[5.719, 0.0, 0.0], [-2.825538, 11.7665, 0.0], [0.0, 0.0, 3.063397]], "positions": [[0.152122, 1.952651, 0.0], [2.725099, 2.032288, 0.0], [0.054464, 5.845782, 0.0], [2.838998, 5.920718, 0.0], [0.168363, 9.734212, 0.0], [2.741339, 9.813849, 0.0], [4.251767, 0.037468, 1.531699], [1.581132, 3.850962, 1.531699], [4.154108, 3.930599, 1.531699], [-1.260647, 7.835901, 1.531699], [1.31233, 7.915538, 1.531699], [-1.358306, 11.729032, 1.531699], [2.967738, 4.002934, 0.0], [-0.074277, 7.763567, 0.0], [1.338493, 1.880317, 1.531699], [1.554969, 9.886184, 1.531699], [4.29111, 1.048169, 0.0], [-1.397649, 10.718332, 0.0], [0.015121, 4.835082, 1.531699], [2.878341, 6.931419, 1.531699]]}}], "superlattice": {"thicknesses_A": {"β-AlGaO₃": 10.3, "β-Ga₂O₃": 10.7}, "atoms_held": [2, 5, 9, 12, 16, 19, 22, 25, 29, 32, 36, 39, 44, 47, 50, 53, 58, 61, 64, 67, 71, 74, 78, 81, 85, 88, 93, 96, 100, 103, 107, 110, 113, 116, 121, 124, 127, 130, 135, 138], "structure_before_relaxing_A": {"symbols": ["O", "O", "O", "O", "O", "O", "O", "O", "O", "O", "O", "O", "O", "O", "O", "O", "O", "O", "O", "O", "O", "O", "O", "O", "O", "O", "O", "O", "O", "O", "O", "O", "O", "O", "O", "O", "O", "O", "O", "O", "O", "O", "Al", "Al", "Al", "Al", "Al", "Al", "Al", "Al", "Al", "Al", "Al", "Al", "Al", "Al", "Ga", "Ga", "Ga", "Ga", "Ga", "Ga", "Ga", "Ga", "Ga", "Ga", "Ga", "Ga", "Ga", "Ga", "O", "O", "O", "O", "O", "O", "O", "O", "O", "O", "O", "O", "O", "O", "O", "O", "O", "O", "O", "O", "O", "O", "O", "O", "O", "O", "O", "O", "O", "O", "O", "O", "O", "O", "O", "O", "O", "O", "O", "O", "O", "O", "Ga", "Ga", "Ga", "Ga", "Ga", "Ga", "Ga", "Ga", "Ga", "Ga", "Ga", "Ga", "Ga", "Ga", "Ga", "Ga", "Ga", "Ga", "Ga", "Ga", "Ga", "Ga", "Ga", "Ga", "Ga", "Ga", "Ga", "Ga"], "cell": [[5.719, 0.0, 0.0], [-2.825538, 11.7665, 0.0], [0.0, 0.0, 21.025368]], "positions": [[0.201517, 1.933458, -0.0], [0.201517, 1.933458, 2.943851], [0.201517, 1.933458, 5.887702], [0.201517, 1.933458, 8.831553], [2.720765, 2.064143, 2.943851], [2.720765, 2.064143, 5.887702], [2.720765, 2.064143, 8.831553], [0.066656, 5.906471, -0.0], [0.066656, 5.906471, 2.943851], [0.066656, 5.906471, 5.887702], [0.066656, 5.906471, 8.831553], [2.826806, 5.86003, 2.943851], [2.826806, 5.86003, 5.887702], [2.826806, 5.86003, 8.831553], [0.172696, 9.702357, -0.0], [0.172696, 9.702357, 2.943851], [0.172696, 9.702357, 5.887702], [0.172696, 9.702357, 8.831553], [2.691944, 9.833043, 2.943851], [2.691944, 9.833043, 5.887702], [2.691944, 9.833043, 8.831553], [1.414037, 11.74328, 1.471926], [1.414037, 11.74328, 4.415777], [1.414037, 11.74328, 7.359628], [1.585465, 3.819107, 1.471926], [1.585465, 3.819107, 4.415777], [1.585465, 3.819107, 7.359628], [1.585465, 3.819107, 10.303479], [4.104714, 3.949792, 1.471926], [4.104714, 3.949792, 4.415777], [4.104714, 3.949792, 7.359628], [-1.211252, 7.816708, 1.471926], [-1.211252, 7.816708, 4.415777], [-1.211252, 7.816708, 7.359628], [-1.211252, 7.816708, 10.303479], [1.307996, 7.947394, 1.471926], [1.307996, 7.947394, 4.415777], [1.307996, 7.947394, 7.359628], [1.479425, 0.023221, 1.471926], [1.479425, 0.023221, 4.415777], [1.479425, 0.023221, 7.359628], [1.479425, 0.023221, 10.303479], [2.934928, 3.997134, -0.0], [2.934928, 3.997134, 2.943851], [2.934928, 3.997134, 5.887702], [2.934928, 3.997134, 8.831553], [-0.041466, 7.769367, 2.943851], [-0.041466, 7.769367, 5.887702], [-0.041466, 7.769367, 8.831553], [1.371303, 1.886116, 1.471926], [1.371303, 1.886116, 4.415777], [1.371303, 1.886116, 7.359628], [1.522159, 9.880384, 1.471926], [1.522159, 9.880384, 4.415777], [1.522159, 9.880384, 7.359628], [1.522159, 9.880384, 10.303479], [4.305431, 1.064987, -0.0], [4.305431, 1.064987, 2.943851], [4.305431, 1.064987, 5.887702], [4.305431, 1.064987, 8.831553], [-1.411969, 10.701513, 2.943851], [-1.411969, 10.701513, 5.887702], [-1.411969, 10.701513, 8.831553], [0.0008, 4.818263, 1.471926], [0.0008, 4.818263, 4.415777], [0.0008, 4.818263, 7.359628], [2.892661, 6.948238, 1.471926], [2.892661, 6.948238, 4.415777], [2.892661, 6.948238, 7.359628], [2.892661, 6.948238, 10.303479], [0.152122, 1.952651, 11.835177], [0.152122, 1.952651, 14.898574], [0.152122, 1.952651, 17.961971], [2.725099, 2.032288, 11.835177], [2.725099, 2.032288, 14.898574], [2.725099, 2.032288, 17.961971], [2.725099, 2.032288, -0.0], [0.054464, 5.845782, 11.835177], [0.054464, 5.845782, 14.898574], [0.054464, 5.845782, 17.961971], [2.838998, 5.920718, 11.835177], [2.838998, 5.920718, 14.898574], [2.838998, 5.920718, 17.961971], [2.838998, 5.920718, -0.0], [0.168363, 9.734212, 11.835177], [0.168363, 9.734212, 14.898574], [0.168363, 9.734212, 17.961971], [2.741339, 9.813849, 11.835177], [2.741339, 9.813849, 14.898574], [2.741339, 9.813849, 17.961971], [2.741339, 9.813849, -0.0], [4.251767, 0.037468, 10.303479], [4.251767, 0.037468, 13.366876], [4.251767, 0.037468, 16.430273], [4.251767, 0.037468, 19.49367], [1.581132, 3.850962, 13.366876], [1.581132, 3.850962, 16.430273], [1.581132, 3.850962, 19.49367], [4.154108, 3.930599, 10.303479], [4.154108, 3.930599, 13.366876], [4.154108, 3.930599, 16.430273], [4.154108, 3.930599, 19.49367], [-1.260647, 7.835901, 13.366876], [-1.260647, 7.835901, 16.430273], [-1.260647, 7.835901, 19.49367], [1.31233, 7.915538, 10.303479], [1.31233, 7.915538, 13.366876], [1.31233, 7.915538, 16.430273], [1.31233, 7.915538, 19.49367], [-1.358306, 11.729032, 13.366876], [-1.358306, 11.729032, 16.430273], [-1.358306, 11.729032, 19.49367], [2.967738, 4.002934, 11.835177], [2.967738, 4.002934, 14.898574], [2.967738, 4.002934, 17.961971], [-0.074277, 7.763567, 11.835177], [-0.074277, 7.763567, 14.898574], [-0.074277, 7.763567, 17.961971], [-0.074277, 7.763567, -0.0], [1.338493, 1.880317, 10.303479], [1.338493, 1.880317, 13.366876], [1.338493, 1.880317, 16.430273], [1.338493, 1.880317, 19.49367], [1.554969, 9.886184, 13.366876], [1.554969, 9.886184, 16.430273], [1.554969, 9.886184, 19.49367], [4.29111, 1.048169, 11.835177], [4.29111, 1.048169, 14.898574], [4.29111, 1.048169, 17.961971], [-1.397649, 10.718332, 11.835177], [-1.397649, 10.718332, 14.898574], [-1.397649, 10.718332, 17.961971], [-1.397649, 10.718332, -0.0], [0.015121, 4.835082, 10.303479], [0.015121, 4.835082, 13.366876], [0.015121, 4.835082, 16.430273], [0.015121, 4.835082, 19.49367], [2.878341, 6.931419, 13.366876], [2.878341, 6.931419, 16.430273], [2.878341, 6.931419, 19.49367]]}, "structure_after_relaxing_A": {"symbols": ["O", "O", "O", "O", "O", "O", "O", "O", "O", "O", "O", "O", "O", "O", "O", "O", "O", "O", "O", "O", "O", "O", "O", "O", "O", "O", "O", "O", "O", "O", "O", "O", "O", "O", "O", "O", "O", "O", "O", "O", "O", "O", "Al", "Al", "Al", "Al", "Al", "Al", "Al", "Al", "Al", "Al", "Al", "Al", "Al", "Al", "Ga", "Ga", "Ga", "Ga", "Ga", "Ga", "Ga", "Ga", "Ga", "Ga", "Ga", "Ga", "Ga", "Ga", "O", "O", "O", "O", "O", "O", "O", "O", "O", "O", "O", "O", "O", "O", "O", "O", "O", "O", "O", "O", "O", "O", "O", "O", "O", "O", "O", "O", "O", "O", "O", "O", "O", "O", "O", "O", "O", "O", "O", "O", "O", "O", "Ga", "Ga", "Ga", "Ga", "Ga", "Ga", "Ga", "Ga", "Ga", "Ga", "Ga", "Ga", "Ga", "Ga", "Ga", "Ga", "Ga", "Ga", "Ga", "Ga", "Ga", "Ga", "Ga", "Ga", "Ga", "Ga", "Ga", "Ga"], "cell": [[5.719, 0.0, 0.0], [-2.825538, 11.7665, 0.0], [0.0, 0.0, 21.025368]], "positions": [[0.181333, 1.937153, 0.027418], [0.202495, 1.931548, 2.943521], [0.201517, 1.933458, 5.887702], [0.168013, 1.932333, 8.784346], [2.72288, 2.063701, 2.943798], [2.720765, 2.064143, 5.887702], [2.733705, 2.068388, 8.793517], [0.058874, 5.851954, -0.040185], [0.06483, 5.897749, 2.933926], [0.066656, 5.906471, 5.887702], [0.072527, 5.913525, 8.845211], [2.818033, 5.853319, 2.94475], [2.826806, 5.86003, 5.887702], [2.829668, 5.8621, 8.847766], [0.176602, 9.739525, 0.01845], [0.173286, 9.706529, 2.946877], [0.172696, 9.702357, 5.887702], [0.172425, 9.70326, 8.837169], [2.692427, 9.849868, 2.948797], [2.691944, 9.833042, 5.887702], [2.680443, 9.842305, 8.837617], [1.416899, 11.74535, 1.455713], [1.414037, 11.74328, 4.415777], [1.405264, 11.736569, 7.358729], [1.585194, 3.82001, 1.46631], [1.585465, 3.819107, 4.415777], [1.586055, 3.823279, 7.356602], [1.589371, 3.856275, 10.285029], [4.093212, 3.959055, 1.465862], [4.104714, 3.949792, 4.415777], [4.105196, 3.966618, 7.354682], [-1.244756, 7.815583, 1.519133], [-1.211252, 7.816708, 4.415777], [-1.210274, 7.814798, 7.359958], [-1.231436, 7.820403, 10.276061], [1.320936, 7.951638, 1.509962], [1.307996, 7.947394, 4.415777], [1.310111, 7.946951, 7.359681], [1.485296, 0.030275, 1.458268], [1.479425, 0.023221, 4.415777], [1.477599, 0.014499, 7.369553], [1.471643, -0.031296, 10.343664], [2.934897, 3.9962, -0.014247], [2.933643, 3.996415, 2.94529], [2.934928, 3.997134, 5.887702], [2.938909, 3.99913, 8.82259], [-0.038056, 7.765901, 2.954203], [-0.041466, 7.769366, 5.887702], [-0.035577, 7.773627, 8.82769], [1.377192, 1.890377, 1.475789], [1.371303, 1.886116, 4.415777], [1.374713, 1.882651, 7.349276], [1.52614, 9.88238, 1.480889], [1.522159, 9.880384, 4.415777], [1.520874, 9.879665, 7.358189], [1.522128, 9.87945, 10.317726], [4.294934, 1.065312, -0.020297], [4.30748, 1.059212, 2.936893], [4.30543, 1.064987, 5.887702], [4.289035, 1.043316, 8.840936], [-1.408131, 10.70724, 2.935889], [-1.411969, 10.701513, 5.887702], [-1.416606, 10.686862, 8.840919], [-0.003837, 4.803612, 1.46256], [0.0008, 4.818263, 4.415777], [0.004638, 4.82399, 7.36759], [2.876266, 6.926566, 1.462543], [2.892661, 6.948238, 4.415777], [2.894711, 6.942462, 7.366586], [2.882165, 6.948562, 10.323776], [0.137617, 1.960248, 11.843777], [0.152122, 1.952651, 14.898574], [0.151094, 1.970082, 17.966441], [2.726815, 2.03445, 11.843089], [2.725099, 2.032288, 14.898574], [2.724791, 2.036497, 17.964889], [2.732346, 2.072927, 0.019514], [0.056836, 5.846683, 11.851799], [0.054464, 5.845782, 14.898574], [0.045971, 5.836452, 17.964], [2.842217, 5.92782, 11.848487], [2.838998, 5.920718, 14.898574], [2.835543, 5.910115, 17.952293], [2.831088, 5.864538, -0.037713], [0.17846, 9.734025, 11.792804], [0.168363, 9.734212, 14.898574], [0.170908, 9.732163, 17.96168], [2.708278, 9.813763, 11.786137], [2.741339, 9.813849, 14.898574], [2.741679, 9.813188, 17.960909], [2.720789, 9.822446, 0.027616], [4.243857, -0.018712, 10.341192], [4.248312, 0.026865, 13.376554], [4.251767, 0.037468, 16.430273], [4.254986, 0.04457, 19.48036], [1.583677, 3.848913, 13.367167], [1.581132, 3.850962, 16.430273], [1.591229, 3.850775, 19.536043], [4.133558, 3.939196, 10.275863], [4.154448, 3.929938, 13.367938], [4.154108, 3.930599, 16.430273], [4.121047, 3.930513, 19.54271], [-1.261675, 7.853332, 13.362406], [-1.260647, 7.835901, 16.430273], [-1.275152, 7.843498, 19.48507], [1.319577, 7.956177, 10.283965], [1.312022, 7.919747, 13.363958], [1.31233, 7.915538, 16.430273], [1.314046, 7.9177, 19.485758], [-1.366798, 11.719702, 13.364847], [-1.358306, 11.729032, 16.430273], [-1.355933, 11.729933, 19.477048], [2.974545, 4.006449, 11.830978], [2.967738, 4.002934, 14.898574], [2.973551, 3.998003, 17.972751], [-0.073073, 7.763347, 11.827584], [-0.074277, 7.763567, 14.898574], [-0.075229, 7.761193, 17.964033], [-0.07702, 7.763632, -0.018087], [1.335749, 1.880382, 10.321566], [1.33754, 1.877943, 13.364814], [1.338492, 1.880317, 16.430273], [1.339696, 1.880097, 19.501263], [1.560782, 9.881253, 13.356096], [1.554969, 9.886184, 16.430273], [1.561776, 9.889699, 19.497869], [4.28548, 1.030806, 11.84347], [4.29111, 1.048169, 14.898574], [4.294142, 1.053781, 17.954455], [-1.412083, 10.692049, 11.843846], [-1.397649, 10.718332, 14.898574], [-1.394909, 10.711148, 17.954666], [-1.406182, 10.717424, -0.020332], [0.006587, 4.834174, 10.323811], [0.01786, 4.827898, 13.374181], [0.01512, 4.835082, 16.430273], [0.000686, 4.808799, 19.485001], [2.881373, 6.937031, 13.374392], [2.878341, 6.931419, 16.430273], [2.872711, 6.914056, 19.485377]]}}, "run_times": ["r²SCAN relaxation of a strained layer in the DFT code, 2 runs (20 atoms): 18 to 23 s each on 16 vCPUs (AMD EPYC).", "r²SCAN bands and permittivity of a strained layer in the DFT code, 2 runs (20 atoms): 107 to 115 s each on 16 vCPUs (AMD EPYC, Intel Xeon).", "r²SCAN, HSE06, dielectric-dependent hybrid and spin–orbit levels of a strained layer in the DFT code, 2 runs (20 atoms): 56 to 90 s each on 16 vCPUs (AMD EPYC, Intel Xeon).", "r²SCAN relaxation of the superlattice (140 atoms): 112 s on 16 vCPUs (AMD EPYC)."]}